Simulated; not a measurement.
{"formula": "Sc5Si3", "space_group": "P6_3/mcm", "property": "relaxed structure and ground state", "method": {"name": "r²SCAN+rVV10", "program": "dft", "in_general": "The crystal is relaxed with density functional theory in a plane-wave PAW code, using r²SCAN+rVV10, with spin. That is r²SCAN, a meta-GGA functional, with the nonlocal rVV10 term for dispersion forces. DFT starts from a learned potential's guess (PET-MAD or PET-OMat) where that lies near the starting structure, and from the starting structure too where the guess goes far. A few collinear magnetic orders are tried wherever a moment survives, and the relaxation keeps the starting symmetry unless such an order lowers it. All this is at 0 K, for perfectly ordered crystals, without zero-point energy, spin–orbit coupling or a Hubbard U."}, "values": {"volume_Å3_per_atom": 19.51, "density_g_per_cm3": 3.29, "formation_energy_eV_per_atom": -0.827, "cohesive_energy_eV_per_atom": 5.27, "band_gap_eV": 0.0, "magnetic_order": "none"}, "structure": {"cell": {"a": 7.874, "c": 5.813}, "sites": [["Sc", "4d", "1/3", "2/3", 0], ["Sc", "6g", 0.2417, 0, 0.25], ["Si", "6g", 0.6054, 0, 0.25]], "relaxed_in": "r²SCAN+rVV10", "starting_structure": "a calculated one from the Materials Project", "before_relaxation": {"space_group": "P6_3/mcm", "cell": {"a": 7.895, "c": 5.845}, "sites": [["Sc", "4d", "1/3", "2/3", 0], ["Sc", "6g", 0.2415, 0, 0.25], ["Si", "6g", 0.6053, 0, 0.25]]}}, "notes_on_the_results": {"notes": ["Relaxed Sc₅Si₃: space group P6_3/mcm, 16 atoms in the primitive cell, 19.51 Å³ per atom, 3.29 g/cm³", "Neighbours: Sc1 has 6 Si at 2.82 Å and 8 Sc (2 at 2.91 and 6 at 3.38 Å). Sc2 has 5 Si (2 at 2.71, 1 at 2.86 and 2 at 3.15 Å) and 10 Sc (2 at 3.30, 4 at 3.38 and 4 at 3.47 Å). Si has 9 Sc at 2.71 to 3.15 Å. The shortest Si–Si distance is 3.35 Å.", "Formation energy: −0.827 eV per atom, from hcp Sc (space group P6_3/mmc, ferromagnetic in r²SCAN+rVV10, unlike the real metal; the moments lower it by about 40 meV per atom) and Si (space group Fd-3m).", "Cohesive energy: 5.27 eV per atom, from free atoms. The elements' own are Sc 4.21, Si 4.82. The calculated values leave out spin–orbit coupling, which lowers the cohesive energy of this crystal by 0.02 eV per atom, to 5.25. That estimate has only the changes in the elements' own cohesive energies.", "Magnetism: no moments. No lower state came from starting with parallel or opposed spins.", "Band gap (r²SCAN+rVV10): none, so it is a metal. The density of states at the Fermi level, averaged over about 0.1 eV, is 0.59 per eV per atom."]}, "run_times": {"this_calculation": ["r²SCAN+rVV10 single point, 3 runs (16 atoms): from 8 s (6×6×6 k-mesh, light settings) to 10 s (36 k-points, spin-polarised) on 4 vCPUs (AMD EPYC), summing to 27 s.", "r²SCAN+rVV10 single point, 10 runs: from 7 s (16 atoms, 150 k-points, spin-polarised, light settings) to 85 s (32 atoms, 108 k-points, spin-polarised, light settings) on 16 vCPUs, summing to 4.0 min.", "r²SCAN+rVV10 relaxation (16 atoms, 175 k-points, 5 steps): 13 s on 16 vCPUs (Intel Xeon).", "r²SCAN+rVV10 single point with band energies (16 atoms, 175 k-points, bands at 96 k-points): 8 s on 16 vCPUs (AMD EPYC).", "Together these used 72 vCPU-minutes."]}}